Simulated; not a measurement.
{"formula": "Ba2LaMoO6", "space_group": "C2/m", "property": "altermagnetism and spin splitting", "method": {"name": "r²SCAN+U (U = 2.7 eV on Mo)", "program": "dft", "known_error": "Its classing of a given order agreed with a second analysis for all 137 antiferromagnets in our tests, so it is as sure as the calculated order and structure."}, "notes": ["In the calculated order, spins are opposed in all of the Mo–Mo pairs at 6.03 Å and in none at 6.10 Å. The real crystal's pattern can be another.", "The remaining notes are on the crystal's structure and ground state.", "The gap in r²SCAN+U may be too narrow, but a U on Mo or W can also open a gap in a crystal that is really a metal.", "r²SCAN+U can choose the wrong magnetic order, or give one to a crystal that really has none.", "A U can give moments to a compound with one d electron that really has none, as it does the metal SrVO₃, and VO₂, whose ions really pair.", "With a U, an order of the d orbitals can distort a crystal far more than it really does."], "caution": "The crystal's structure or ground state is in some doubt; see the notes after the results.", "values": {"is_altermagnet": false, "largest_spin_moment_within_a_sphere_μB": 0.52}, "structure": {"cell": {"a": 8.47, "b": 8.771, "c": 6.031, "beta": 134.56}, "sites": [["Ba", "4g", 0, 0.2525, 0], ["La", "2c", 0, 0, 0.5], ["Mo", "2d", 0, 0.5, 0.5], ["O", "4h", 0, 0.2688, 0.5], ["O", "4i", 0.2292, 0, 0.3986], ["O", "4i", 0.3213, 0, 0.0408]], "relaxed_in": "r²SCAN+U (U = 2.7 eV on Mo)", "starting_structure": "a guess, made by putting other elements into another crystal's structure, and relaxing or resizing it with learned potentials"}, "ground_state": {"method": "r²SCAN+U", "program": "dft", "energy_above_hull_meV_per_atom": 18, "magnetic_order": "antiferromagnetic"}, "notes_on_the_results": {"notes": ["It isn't an altermagnet, since a translation takes one spin's atoms to the other's, which makes the two spins' bands the same at every k-point. None of the orders that were searched is one.", "The remaining notes are on the crystal's structure and ground state.", "The crystal's relaxation began in space group I4/m with 10 atoms in the primitive cell, and didn't keep that symmetry."]}}